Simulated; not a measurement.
{"formula": "Ag2AuSiS4", "space_group": "I-42m", "property": "surface energy and work function", "of": {"face": "(1 1 0)", "terminations": ["S, with 2 Ag at 0.22 Å beneath it as cut", "AuSiS2, with S at 1.75 Å beneath it as cut"]}, "method": {"name": "r²SCAN on a slab", "program": "dft", "known_error": "In our r²SCAN tests, work functions were 0.2 eV too low on average and up to 0.7 (37 faces of 16 crystals), and five elements' mean surface energies within 21% of measurement; compounds' are untested."}, "notes": ["The surface stress is rough: in our test on one face of a metal, it went from 0.8 to 1.9 N/m with the mesh and the thickness.", "The cut breaks 4.6 Ag–S (2.53 Å), 2.3 Au–S (2.50 Å) and 2.3 Si–S (2.13 Å) bonds per nm², for the two new faces together.", "The slab's two sides differ, so its energy and stress are their means, and any pair of numbers is in the order of the terminations.", "The slab is bare and stoichiometric. A learned potential (PET-OMat) chose its cut and starting positions, from which r²SCAN relaxed it, with its middle held. A reconstruction may have been missed, and no other thickness was tried.", "The values leave out spin–orbit coupling."], "caution": "Some of these results are doubtful; see the notes after them.", "values": {"mean_surface_energy_J_per_m2": 0.35, "work_function_eV": [5.83, 5.75], "mean_tensile_surface_stress_averaged_over_directions_N_per_m": 0.9, "outer_atoms_move_out_from_slab_middle_A": [{"S": 0.18}, {"Au": -0.47, "S": 0.3, "Si": -0.43}]}, "structure": {"cell": {"a": 5.549, "c": 11.182}, "sites": [["Ag", "4d", 0, 0.5, 0.25], ["Au", "2a", 0, 0, 0], ["Si", "2b", 0, 0, 0.5], ["S", "8i", 0.2224, 0.2224, 0.3908]], "relaxed_in": "r²SCAN", "starting_structure": "a calculated one from the Alexandria database", "slab": {"atoms": 24, "thickness_A": 11.8, "surface_cell": {"a": 6.83, "b": 6.83, "gamma": 109.9}}}, "ground_state": {"method": "r²SCAN", "program": "dft", "energy_above_hull_meV_per_atom": 92, "magnetic_order": "none"}, "notes_on_the_results": {"notes": ["The atoms of so soft a crystal can stay where the learned potential left them, with forces under the limit, so the outer atoms' moves are unsure.", "Another cut of this face gives 0.34 J/m²."]}, "run_times": {"this_property": ["The learned potential PET-OMat, first guess at the structure, which DFT may not use (8 atoms): 10 s on 4 vCPUs (AMD EPYC).", "The learned potential PET-OMat, screening and relaxations of candidate slabs, 3 runs (at most 112 atoms): from 51 s (1 face) to 4.6 min (12 faces) on 16 vCPUs (Intel Xeon), summing to 6.5 min.", "r²SCAN relaxation in a fixed cell, 6 runs (cell with vacuum): from 36 s (24 atoms, 49 k-points, 5 steps) to 2.4 min (48 atoms, 21 k-points, 15 steps) on 16 vCPUs, summing to 7.6 min.", "r²SCAN single point, 8 runs: from 32 s (24 atoms, 80 k-points, cell with vacuum) to 2.5 min (16 atoms, 672 k-points) on 16 vCPUs, summing to 9.2 min.", "r²SCAN single point, 3 runs (8 atoms): from 2.5 min (1,088 k-points) to 4.2 min (1,120 k-points) on 4 vCPUs (Intel Xeon), summing to 9.4 min.", "Together these used 6.9 vCPU-hours.", "These runs were for 6 cuts of its faces together."]}}